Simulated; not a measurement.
{"formula": "Rb2Hg3S4", "space_group": "Ibam", "property": "point defect", "of": {"defect": "interstitial H"}, "method": {"name": "DD-RSH-CAM supercell at one k-point, with the atoms held where r²SCAN+rVV10 left them after a search in PBEsol, and corrected for its size", "program": "VASP 6.6.1, with our DFT code for the band gap and the permittivities, and pydefect 0.10.1 for the correction"}, "notes": ["Charges from +1 to −1 were calculated, in a supercell of 54 atoms whose images lie 11.3 Å apart. There, at one mean-value k-point, away from Γ, VASP relaxed ten defect structures with PBEsol, and then, with r²SCAN+rVV10, the best at each charge that the defect held. A relaxation stops, often at its first step in the second functional, once it is predicted to gain under 4 meV more in the first or 8 meV in the second, and that gain is counted. One that runs out of steps may have up to 50 meV left. The size correction (after Kumagai and Oba) uses a static permittivity of 9 to 28 by axis.", "Only its likeliest places were calculated, so a lower one may have been missed. Only the nearest neighbours are listed, so longer bonds may be left out.", "The remaining notes are on the crystal's structure and ground state.", "The gap in r²SCAN+rVV10 is typically 20 to 30% too narrow, by our tests."], "structure": {"cell": {"a": 6.2, "b": 11.28, "c": 14.029}, "sites": [["Rb", "8j", 0.2379, 0.3797, 0], ["Hg", "4a", 0, 0, 0.25], ["Hg", "8g", 0, 0.3435, 0.25], ["S", "16k", 0.2256, 0.1316, 0.1354]], "relaxed_in": "r²SCAN+rVV10", "starting_structure": "a calculated one from the Open Quantum Materials Database"}, "values": {"host_band_gap_eV": 3.39, "stable_charges": [1, -1], "transition_levels": [{"charges": "+1/-1", "above_valence_band_eV": 2.81, "below_conduction_band_eV": 0.58}]}, "ground_state": {"method": "r²SCAN+rVV10", "program": "our DFT code", "energy_above_hull_meV_per_atom": 0, "magnetic_order": "none"}, "notes_on_the_results": {"notes": ["VASP then ran DD-RSH-CAM on five of the defect's structures and on the perfect cell, with the atoms held. Those are the states that were stable in r²SCAN or might become so, and the hybrid hasn't tested any other charge. The valence-band top is the perfect cell's highest level, moved by r²SCAN's step from its k-point to the true top, and the gap of 3.4 eV is DD-RSH-CAM's by our DFT code. These values leave out spin–orbit coupling, which hardly changes the ground state's gap. DD-RSH-CAM's share of exact exchange falls from 100% at short range to 20% at long range, which is the inverse of the crystal's electronic permittivity, and is half way between at 0.4 Å.", "As the Fermi level rises through the gap, the defect's charge goes from +1 to −1. (+1/−1) lies 2.81 eV above the valence-band top and 0.58 eV below the conduction-band bottom. It takes more than one electron at once (negative U), and there the charge 0 lies 0.35 eV higher.", "Counting from the valence-band top, the study from r²SCAN+rVV10's energies, in HSE06's gap of 2.7 eV, has (+1/−1) at 2.20 eV. That puts (+1/−1) 0.53 eV below HSE06's conduction-band bottom.", "At a charge of +1, it has 1 S at 1.38 Å. At a charge of −1, it has 1 S at 1.36 Å, and one Hg atom has moved 1.2 Å away from it.", "In r²SCAN+rVV10 the lowest state at a charge of −1 came from the proton's own structure, and lies 0.12 eV below the best from the other starting structures. From +1 to that state the H stays bonded to S, and one Hg–S bond lengthens from 2.72 to 3.39 Å."], "on_the_method": {"known_error": "This sort of defect wasn't checked systematically, but donors' levels deeper than 0.1 eV were 0.4 eV from measured ones on average, and anion vacancies' 0.2 eV."}}, "run_times": {"this_property": ["Our DFT code, r²SCAN DFPT permittivity and Born charges with their ground state (18 atoms, 45 k-points, further k-points of its own for the field's response): 66 s on 16 vCPUs (Intel Xeon).", "Our DFT code, RPA@r²SCAN dielectric matrix at one q-point with its ground state (18 atoms, 3 k-points, 2,047 empty bands, 150 eV screening cutoff): 3.7 min on 16 vCPUs (Intel Xeon).", "Our DFT code, DD-RSH-CAM single point (18 atoms, 24 k-points): 3.9 min on 16 vCPUs (Intel Xeon).", "Our DFT code, DD-RSH-CAM's screened stand-in single point with band energies (18 atoms, 24 k-points, bands at 2 k-points): 5.4 min on 16 vCPUs (Intel Xeon).", "Our DFT code, r²SCAN single point, 2 runs (18 atoms): 13 s (24 k-points) and 29 s (80 k-points) on 4 vCPUs (Intel Xeon).", "Our DFT code, r²SCAN single point with band energies, 2 runs (18 atoms, 24 k-points): 11 s (bands at 33 k-points) and 16 s (bands at 59 k-points) on 16 vCPUs (Intel Xeon).", "Our DFT code, r²SCAN single point with band energies (18 atoms, 45 k-points, bands at 4 k-points): 19 s on 4 vCPUs (Intel Xeon).", "Our DFT code, HSE06 single point with band energies (18 atoms, 24 k-points, bands at 2 k-points): 3.3 min on 16 vCPUs (Intel Xeon).", "Our DFT code, r²SCAN DFPT Γ-point phonons, permittivity and Born charges with their ground state (18 atoms, 45 k-points, further k-points of its own for the field's response): 2.4 min on 16 vCPUs (Intel Xeon).", "pydefect, finite-size charge corrections, 20 runs: 2 to 3 s each on 4 vCPUs (AMD EPYC), summing to 48 s.", "Its runs, timed or not, include those on the perfect crystal, and the semilocal search for the defect's structures."]}}